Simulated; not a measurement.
{"what": "Modifying a surface, as before an etch: added N, on bare Al(100)", "coverage": "1 N atom in the cell, which is 0.8 per nm², or 1/16 for each (1×1) cell of the unreconstructed face", "series": "The coverage changes, through 1, 4, 8, 12, 16 and 24 in the cell.", "method": "Plane-wave PAW DFT in our DFT code, with a smooth cutoff centred on 570 eV, a Γ-centred 3×3 mesh, a dipole correction, and Gaussian smearing of 0.2 eV, extrapolated to zero. Slabs and gases were relaxed in r²SCAN+rVV10. RPBE and rev-vdW-DF2 are single points on the r²SCAN+rVV10 structures and lattice, and of those only rev-vdW-DF2 has dispersion. The cell keeps the untreated lattice, so a modified layer can be strained. Energies have no zero-point, thermal or spin–orbit terms, and none is a barrier. Each slab's energy had a search for lower electronic states, spin-polarised ones included. Each gas is the lowest of a few shapes, in each functional's own lowest spin, which needn't be the measured ground state.", "starting_surface": "Al₈₀, over 127.3 Å². The slab was cut from the bulk crystal, with 5 atomic layers. The lowest 2 are held at the bulk's places.", "search": "Basin hopping with short anneals, on the learned potentials PET-MAD-XS and PET-MAD-S (1.6), which have no spin, tried 4,940 structures, with the added atoms on the surface, in its bonds and beneath it. The lowest structures with other added elements were also tried here, first on a learned potential. The surface's own atoms could move, but none was added or lost. A structure didn't count if a molecule had come off, if two like added atoms had bonded, if one lay among the held atoms, or if it stood over 6 Å above the starting top. DFT calculated 13 of them and relaxed 7, with PET-MAD-S choosing the optimiser's steps. DFT ranked them without spin, apart from the few that had a search for lower states. The lowest in this cell needn't be the real surface's form, nor one that it can reach.", "known_errors": "This kind's check against measurements passed for structures, and missed for energies and levels. In r²SCAN+rVV10, 25 bond lengths of adatoms on metals, Si and Ge were off by a mean 1.3% (0.03 Å), and the commonest site was right in all 30 layers, though for I on Ni(100) the lowest structure was a rebuilt one, and not the measured overlayer. It overbound H, O, Cl and I on metals by a mean 12% of the bond to the free atom (0.41 eV in 14 cases, against a mark of 8%), and by 28% in the four with a halogen. On those 14, rev-vdW-DF2 erred by 12% and RPBE by 5%. They take the lowest calculated coverage, which can be below the measured one. In r²SCAN+rVV10, eight changes of a work function, ionisation energy or electron affinity were off by a mean 38% (0.51 eV, against a mark of 25%), and 11 of 12 measured signs were right. The largest error was 87% (2.6 eV), for O on diamond, where the search found a rebuilt layer that the real surface needn't have. Against nine measured enthalpies of reactions among main-group gases, the bare electronic energies were off by a mean 2% (0.16 eV) in r²SCAN+rVV10, 8% in RPBE, 5% in rev-vdW-DF2 and 2% in HSE06. Against four of tungsten's fluorides, which also lack spin–orbit coupling, r²SCAN+rVV10 overbound by a mean 7% (0.9 eV). Removal energies haven't been checked against measurements, and aren't etch rates. They can jump by several eV between coverages, with how well the hole heals. Of about 1,600 whose remaining atoms another calculation also reached, a fifth were over 10% lower with the rest in its lowest known form. RPBE's removal energies can be far below the others'. In one test each on Si, TiN and HfO₂, relaxing the slabs in RPBE at its own volume raised them by 1, 5 and 19% (up to 0.65 eV), which closed under a fifth of that difference. A second search, twice as hard and from another seed, ended over 0.05 eV a cell above or below the first in 3 of 78 plain overlayers, and in 33 of 76 rebuilt layers. Those 33 differed by a median 3% of the mean reaction energy (0.04 eV), and four by over 10%. On the same structures and one k-point, VASP differed from our DFT code by a mean 0.7% in both 173 reaction energies (0.01 eV) and 100 removal energies (0.03 eV). Lower structures can still have been missed. A rebuilt layer's shift of levels depends on the structure that its search ended in, which all the methods share. In 76 such layers a second search moved it by a mean 22% (0.24 eV) in r²SCAN+rVV10, and by up to 2 eV, with a change of sign. It moved 78 plain overlayers' shifts by a mean 4%, and seven of those by 0.05 to 0.5 eV.", "lowest_structure_in_r²SCAN+rVV10": "Back bonds broken in the cell: 1. Added atoms that lie beneath a neighbour: 1.", "reaction_energies_eV (negative is downhill)": [{"reaction": "1/2 N₂(g) → N(surface)", "mean_from_the_starting_surface": {"r²SCAN+rVV10": -1.2, "RPBE": -0.47, "rev-vdW-DF2": -1.23}, "methods_on_its_sign": "they agree"}, {"reaction": "N(g) → N(surface)", "mean_from_the_starting_surface": {"r²SCAN+rVV10": -5.99, "RPBE": -5.53, "rev-vdW-DF2": -6.39}, "methods_on_its_sign": "they agree"}, {"reaction": "NH₃(g) → N(surface) + 3/2 H₂(g)", "mean_from_the_starting_surface": {"r²SCAN+rVV10": -0.2, "RPBE": 0.34, "rev-vdW-DF2": -0.39}, "methods_on_its_sign": "they disagree, though the two with dispersion agree"}], "taking_off_an_atom": {"about": "The energy to take one atom of the surface into the gas, alone or with ligands from within 5 Å. PET-MAD-S ranked up to 12 unlike atoms that have enough within that reach, mostly with only their own and the nearest others, and DFT relaxed what the easiest of those left behind. That had no further search, so each value is an upper bound on its reaction's energy in this cell. A lone atom was taken from a modified site. Bonds and moves are net changes, since a like atom can drop into the hole. Only these products were tried.", "from_this_surface": [{"leaves_as": "Al(g)", "its_unpaired_electrons_in_r²SCAN+rVV10": 1, "energy_eV": {"r²SCAN+rVV10": 4.7, "RPBE": 3.9, "rev-vdW-DF2": 4.22}, "methods_on_the_sign": "they agree", "bonds_cut": {"Al–Al": 7, "Al–N": 1}, "atoms_tried": 1, "largest_move_of_the_rest_Å": 0.15}], "from_the_starting_surface": [{"leaves_as": "Al(g)", "its_unpaired_electrons_in_r²SCAN+rVV10": 1, "energy_eV": {"r²SCAN+rVV10": 4.15, "RPBE": 3.53, "rev-vdW-DF2": 3.69}, "methods_on_the_sign": "they agree", "bonds_cut": {"Al–Al": 8}, "atoms_tried": 1, "largest_move_of_the_rest_Å": 0.09}]}, "the_modified_layer": {"about": "All in r²SCAN+rVV10, as means over each group. For the surface's own atoms, two numbers are the values before and after the modification. Bonds are judged by distance. A back bond joins two of the starting surface's atoms, other than H and terminal groups, and counts as broken once it's 25% longer or another atom has gone into it. ICOHP (more negative for a stronger covalent bond, and not a bond energy) and the bond order ICOBI come from our DFT code's own, still provisional projection, and compare only between bonds of the same elements. Bader's charges are left out where their basins are in doubt. Löwdin's depend on the projection, and show only trends.", "added_atoms": [{"atoms": "1 N, bonded to 4 Al, with at least one of those over 0.6 Å above it", "height_over_those_Å": 0.16, "Bader_charge_e": -2.58, "Löwdin_charge_e": -1.0, "N–Al": {"length_Å": 1.87, "ICOHP_eV": -5.21, "ICOBI": 0.57}}], "lowest_and_highest_added_atom_over_the_starting_top_Å": [-0.81, -0.81], "mean_distance_to_the_nearest_like_added_atom_Å": {"N": 11.28}, "the_surface's_atoms": [{"atoms": "4 Al, bonded to 1 N of the added atoms", "rise_Å": 0.05, "Bader_charge_e": [0.0, 0.77], "change_of_Löwdin_charge_e": 0.3, "back_bonds_an_atom": {"before": 10.0, "kept": 9.5, "broken": 0.5}, "kept_back_bonds": {"to": "Al", "length_Å": [2.839, 2.88], "ICOHP_eV": [-1.78, -1.55], "ICOBI": [0.265, 0.219]}}], "broken_back_bonds_in_the_cell": 1}, "levels_eV": {"work_function_before_and_after": {"r²SCAN+rVV10": [4.42, 4.4], "RPBE": [4.24, 4.22], "rev-vdW-DF2": [4.44, 4.42]}, "its_change": {"r²SCAN+rVV10": -0.02, "RPBE": -0.02, "rev-vdW-DF2": -0.02}}, "other_structures": {"others_that_r²SCAN+rVV10_relaxed_to_within_0.01_to_0.2_eV_a_cell": 4, "some_with_other_sites_or_bonds (which needn't be the next lowest)": [{"r²SCAN+rVV10_energy_above_this_one_eV_a_cell": 0.26, "added_atoms": "1 N bonded to 4 Al. Broken bonds of the surface's own: 0."}]}, "structure": {"about": "Relaxed in r²SCAN+rVV10, in Cartesian Å, and without its 48 deepest atoms.", "cell": [[11.281, 0.0, 0.0], [0.0, 11.281, 0.0], [0.0, 0.0, 27.0]], "added": ["N 8.46 7.05 9.25"], "others": ["Al 10.10 7.05 10.11", "Al 6.82 7.05 10.11", "Al 7.00 4.16 10.08", "Al 9.92 9.94 10.08", "Al 9.92 4.16 10.08", "Al 7.00 9.94 10.08", "Al 7.03 1.41 10.07", "Al 9.89 1.41 10.07", "Al 4.17 7.05 10.06", "Al 1.47 7.05 10.06", "Al 1.43 1.41 10.06", "Al 4.21 1.41 10.06", "Al 1.44 4.21 10.05", "Al 4.20 9.89 10.05", "Al 4.20 4.21 10.05", "Al 1.44 9.89 10.05", "Al 8.46 5.58 8.06", "Al 8.46 8.52 8.06", "Al 8.46 0.00 8.03", "Al 8.46 2.82 8.03", "Al 5.63 2.80 8.01", "Al 0.01 0.02 8.01", "Al 0.01 2.80 8.01", "Al 5.63 0.02 8.01", "Al 0.04 5.61 8.00", "Al 5.60 5.61 8.00", "Al 5.60 8.49 8.00", "Al 0.04 8.49 8.00", "Al 2.82 2.80 8.00", "Al 2.82 0.02 8.00", "Al 2.82 5.64 8.00", "Al 2.82 8.46 8.00"]}, "run_times": ["r²SCAN+rVV10 relaxation of the starting surface in our DFT code, with other functionals' single points (80 atoms): 483 s on 16 vCPUs (AMD EPYC).", "r²SCAN+rVV10 relaxations of a gas in our DFT code, with other functionals' single points, 5 runs (1 to 4 atoms): 29 to 1,029 s each on 8 vCPUs (AMD EPYC, Intel Xeon).", "relaxations with the treatment undone, on the learned potential PET-MAD-S (1.6): 27 s on 32 vCPUs (AMD EPYC 9755).", "r²SCAN+rVV10 relaxations of the surfaces that products leave behind, in our DFT code, with other functionals' single points, 2 runs (79 to 80 atoms): 446 to 484 s each on 32 vCPUs (Intel Xeon, Intel Xeon 6975P-C).", "basin hopping on the learned potentials PET-MAD-XS and PET-MAD-S (1.6), 2 runs (81 atoms): 776 to 780 s each on 16 vCPUs (AMD EPYC, Intel Xeon).", "r²SCAN+rVV10 relaxations of a coverage's candidates in our DFT code, with other functionals' single points (81 atoms): 1,390 s on 32 vCPUs (Intel Xeon).", "relaxations with a learned potential, and not DFT (81 atoms): 1 s on one shared H100."]}